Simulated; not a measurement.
{"material": "amorphous SiO₂/largely crystalline HfO₂ with an oxide layer of 75% Y and 25% Sr", "family": "dipole layers between amorphous silica and largely crystalline hafnia", "design": {"dopant": "Sr", "codopant": "Y", "share": 75}, "added_cations_1e14_per_cm2": {"Sr": 1.81, "Y": 5.44}, "method": "Learned potentials made this structure. NEP89 quenched the two films, and PET-MAD relaxed them, and then, with every mass set to 25 u, melted the middle of the stack at 5000 K, held it at 3200 K for 4.5 ps, cooled it to 1400 K in 9 ps and then to 100 K, and relaxed it. r²SCAN at 500 eV (PAW, Γ point, dipole correction) then relaxed it for up to 12 steps, towards 0.12 eV/Å. Atoms tagged 0 stayed where the potentials put them, and those tagged 2 moved as one body. The undoped stacks' and crystalline oxides' values were calculated beforehand in the DFT code, with the same PAW files. A threshold shift is the vacuum step of a blank, which is the same stack with a layer of HfO₂, less this stack's.", "check_against_measurements": "This method missed its check: for six elements, differences between mean shifts were 0.32 V off, where 0.25 was allowed and predicting no change gives 0.44. That supports a large change's direction, and not its size. The other quantities are unchecked. Measured with Sr alone, in other stacks: the most negative of five caps of unknown dose (Kirsch et al., Applied Physics Letters, 2008), whose shifts were 0.25 to 0.6 V in size (Sivasubramani et al., VLSI Symposium 2007). Measured with Y alone, in other stacks: −0.14 V for 0.1 nm of its oxide, and −0.22 V for 0.7 nm (Zheng et al., IEEE Transactions on Electron Devices, 2022).", "limits": "There is no silicon channel, gate metal or fixed charge, and the layer was put at the interface by hand. The potentials have no explicit long-range electrostatics. PET-MAD's energies favour large dipoles more than r²SCAN's do, so it probably exaggerates differences between layers. The slab's free faces can set its gap. The melt's height is fixed by an assumed volume for each oxide, which the added thickness mostly repeats.", "note": "This is one small glass. Its step scatters from glass to glass by 0.6 to 1.2 V, depending on the layer, so only the mean of many is a prediction. A state's shares are as the DFT code divides it among the atoms, and another division would give other shares.", "zero_of_the_shifts": "The blank only adds HfO₂ to HfO₂, which should shift nothing, yet its vacuum step lies 0.26 ± 0.05 V from that of the stack with no layer, for an unknown cause. So the zero of these shifts is unsure by about that much, and those from the blank were mostly more negative than the measured ones.", "threshold_shift_of_all_cells_V": {"mean": -0.587, "standard_error": 0.08, "cells": 128, "mean_from_the_stack_with_no_layer": -0.322}, "r2SCAN": {"vacuum_step_hafnia_less_silica_eV": -2.168, "slab_gap_eV": 3.688, "highest_filled_state_shares": {"Si": 0.02, "O": 0.96, "Hf": 0.0, "Y": 0.01, "Sr": 0.01}, "lowest_empty_state_shares": {"Si": 0.01, "O": 0.47, "Hf": 0.49, "Y": 0.01, "Sr": 0.02}, "threshold_shift_V": 0.695, "largest_force_left_eV_per_angstrom": 0.113, "dopants": {"Sr": {"effective_coordination_number": 4.58, "oxygen_bond_angstrom": 2.418, "share_of_its_oxygens_on_Si": 0.22, "share_of_its_oxygens_on_Hf": 0.67}, "Y": {"effective_coordination_number": 5.33, "oxygen_bond_angstrom": 2.261, "share_of_its_oxygens_on_Si": 0.38, "share_of_its_oxygens_on_Hf": 0.62}}, "Si_O_Si_bridges": 42, "oxygens_on_one_Si": 12, "O_O_bonds": 0}, "structure_from_the_learned_potentials": {"cell_angstrom": [10.5, 10.5, 29.0], "elements": "Si Si O O O O O Si O O Si O O O Si O O O Si O O Si Si O O O O Si O O O O Si O Si O Si O Si O O O O O Si O Si Si Si O O Si Si O O O O O O Si O O O O O Si O Si Si O Si O O O O Hf O Hf Hf Hf O O O O O O Hf Hf Hf O O O Hf Hf Hf O O O O O Hf O O O O Hf Hf O O Hf O Hf O O O Hf Hf O O O Hf Hf O O Hf O Hf Hf O Hf O Hf O O O O O O O O O O O O O O O O Y Y Y Y Y O Sr Y O O O O Sr O O", "tags": "0001110101000000110010010001101100011110110111111000000001011011000101102221221221121121121221121121222211112222121212121211112221221111111122221111111111111111111", "positions_angstrom": [[7.484, 8.54, 6.126], [7.099, 0.85, 6.115], [1.597, 6.34, 5.784], [5.459, 0.369, 11.783], [7.549, 4.493, 18.131], [8.231, 0.791, 11.325], [4.735, 9.194, 8.793], [1.726, 9.465, 11.385], [6.748, 2.186, 5.248], [0.449, 10.422, 11.05], [2.865, 2.581, 6.251], [6.34, 3.605, 7.359], [8.898, 7.745, 6.173], [1.711, 3.65, 5.814], [1.023, 4.974, 6.426], [5.766, 0.5, 7.014], [5.325, 4.811, 11.999], [7.197, 7.255, 18.154], [5.43, 6.338, 5.89], [4.28, 2.982, 5.611], [9.482, 6.075, 19.044], [6.027, 9.98, 8.265], [9.657, 0.68, 7.945], [6.377, 2.634, 10.965], [5.428, 6.012, 7.505], [2.886, 7.628, 7.741], [1.308, 4.886, 8.028], [5.583, 4.059, 10.647], [0.769, 6.402, 10.631], [9.919, 5.189, 6.234], [6.616, 0.376, 9.445], [3.279, 4.33, 14.493], [6.574, 5.019, 8.142], [10.076, 2.051, 8.739], [5.82, 3.424, 5.818], [10.154, 2.634, 11.497], [6.655, 1.038, 10.896], [3.599, 1.312, 10.181], [2.585, 5.818, 14.434], [6.456, 7.503, 5.46], [1.68, 3.086, 10.039], [9.933, 4.495, 9.639], [7.07, 8.876, 7.674], [1.868, 5.796, 12.945], [7.879, 5.945, 18.865], [6.586, 4.902, 9.714], [0.726, 6.746, 12.251], [3.917, 0.919, 11.74], [9.344, 10.098, 10.76], [3.097, 2.569, 7.851], [2.08, 8.963, 5.655], [1.762, 10.338, 6.485], [2.645, 7.499, 6.136], [8.332, 1.097, 7.135], [2.472, 10.2, 7.929], [7.482, 9.965, 5.314], [10.321, 6.966, 8.184], [2.442, 8.788, 10.101], [4.007, 6.961, 5.447], [0.387, 5.731, 9.173], [3.674, 2.167, 12.73], [2.395, 1.121, 5.73], [9.316, 10.086, 9.125], [4.231, 3.802, 9.8], [0.201, 0.15, 6.814], [9.241, 6.435, 7.063], [7.943, 5.784, 7.754], [0.043, 3.01, 9.994], [3.154, 8.936, 8.663], [8.931, 8.933, 11.753], [3.117, 2.694, 9.444], [5.884, 4.93, 5.162], [5.607, 4.123, 21.821], [5.609, 7.623, 21.815], [8.135, 0.629, 22.016], [0.304, 7.64, 19.722], [8.132, 7.628, 22.012], [4.35, 0.623, 23.399], [0.207, 0.618, 19.637], [9.6, 4.125, 23.411], [2.88, 7.62, 22.006], [1.522, 9.469, 20.205], [4.206, 9.28, 19.952], [0.36, 0.636, 21.817], [1.515, 2.288, 20.248], [1.391, 5.827, 20.172], [4.352, 4.121, 23.404], [6.248, 3.967, 16.516], [3.98, 8.651, 15.702], [5.64, 2.375, 23.778], [1.599, 3.843, 18.026], [0.356, 4.123, 21.828], [9.601, 7.626, 23.4], [8.095, 2.111, 18.31], [0.602, 3.965, 19.674], [3.201, 2.369, 23.833], [9.613, 9.268, 19.389], [1.877, 1.739, 15.714], [0.392, 9.378, 23.762], [4.183, 0.408, 17.991], [1.769, 9.374, 22.294], [0.358, 7.622, 21.817], [2.884, 0.626, 22.008], [3.202, 9.371, 23.82], [10.04, 8.892, 16.125], [6.437, 0.852, 15.462], [5.266, 4.102, 19.742], [7.692, 2.538, 16.42], [8.451, 5.881, 23.832], [9.604, 0.627, 23.402], [5.611, 0.633, 21.819], [1.765, 2.373, 22.307], [1.547, 7.831, 18.26], [5.64, 9.374, 23.766], [4.69, 4.251, 17.771], [7.017, 5.876, 22.304], [0.61, 0.169, 16.163], [8.132, 4.126, 22.024], [10.264, 3.448, 14.245], [3.202, 5.876, 23.83], [5.468, 7.714, 19.632], [7.019, 9.378, 22.303], [5.066, 2.452, 15.878], [6.52, 4.907, 14.925], [5.429, 0.559, 19.6], [6.801, 2.381, 19.944], [4.349, 7.62, 23.394], [1.764, 5.87, 22.306], [8.453, 9.376, 23.83], [2.799, 9.433, 18.485], [0.391, 5.878, 23.778], [7.016, 2.377, 22.309], [9.611, 2.527, 19.545], [2.315, 9.477, 16.243], [3.678, 7.018, 14.639], [10.306, 0.435, 14.253], [4.431, 5.974, 19.76], [6.708, 9.37, 20.125], [4.273, 2.412, 19.667], [6.842, 0.524, 17.968], [8.453, 2.376, 23.838], [5.64, 5.874, 23.771], [0.392, 2.373, 23.781], [2.881, 4.122, 22.022], [1.508, 5.909, 15.616], [9.936, 6.748, 13.244], [1.22, 8.314, 12.408], [9.552, 0.754, 17.654], [3.192, 2.321, 17.457], [9.051, 2.047, 13.231], [1.763, 2.787, 13.872], [9.355, 8.93, 13.927], [5.249, 3.532, 13.626], [1.531, 0.553, 18.14], [9.745, 5.423, 15.27], [8.322, 9.269, 17.513], [4.362, 8.077, 17.62], [4.987, 10.105, 14.976], [7.71, 9.803, 15.373], [6.909, 1.881, 13.849], [2.805, 5.903, 17.751], [2.848, 10.294, 12.207], [6.952, 5.837, 20.199]]}, "structure_after_r2SCAN": {"cell_angstrom": [10.5, 10.5, 29.0], "elements": "Si Si O O O O O Si O O Si O O O Si O O O Si O O Si Si O O O O Si O O O O Si O Si O Si O Si O O O O O Si O Si Si Si O O Si Si O O O O O O Si O O O O O Si O Si Si O Si O O O O Hf O Hf Hf Hf O O O O O O Hf Hf Hf O O O Hf Hf Hf O O O O O Hf O O O O Hf Hf O O Hf O Hf O O O Hf Hf O O O Hf Hf O O Hf O Hf Hf O Hf O Hf O O O O O O O O O O O O O O O O Y Y Y Y Y O Sr Y O O O O Sr O O", "tags": "0001110101000000110010010001101100011110110111111000000001011011000101102221221221121121121221121121222211112222121212121211112221221111111122221111111111111111111", "positions_angstrom": [[7.484, 8.54, 6.126], [7.099, 0.85, 6.115], [1.597, 6.34, 5.784], [5.509, 0.176, 11.673], [8.228, 4.021, 17.747], [8.3, 0.636, 11.305], [4.735, 9.194, 8.793], [1.758, 9.375, 11.391], [6.748, 2.186, 5.248], [0.473, 10.326, 11.088], [2.865, 2.581, 6.251], [6.34, 3.605, 7.359], [8.898, 7.745, 6.173], [1.711, 3.65, 5.814], [1.023, 4.974, 6.426], [5.766, 0.5, 7.014], [5.386, 4.703, 12.034], [7.723, 6.745, 17.875], [5.43, 6.338, 5.89], [4.28, 2.982, 5.611], [10.025, 5.628, 18.771], [6.027, 9.98, 8.265], [9.657, 0.68, 7.945], [6.397, 2.537, 11.06], [5.428, 6.012, 7.505], [2.886, 7.628, 7.741], [1.308, 4.886, 8.028], [5.611, 3.984, 10.658], [0.96, 6.337, 10.55], [9.919, 5.189, 6.234], [6.669, 0.4, 9.401], [3.585, 4.034, 14.372], [6.574, 5.019, 8.142], [10.076, 2.051, 8.739], [5.82, 3.424, 5.818], [10.113, 2.593, 11.469], [6.735, 0.938, 10.903], [3.597, 1.187, 10.102], [2.955, 5.543, 14.213], [6.456, 7.503, 5.46], [1.69, 3.013, 10.052], [9.959, 4.497, 9.653], [7.07, 8.876, 7.674], [2.177, 5.639, 12.766], [8.432, 5.444, 18.568], [6.597, 4.816, 9.71], [0.972, 6.562, 12.167], [3.988, 0.763, 11.627], [9.388, 9.974, 10.708], [3.097, 2.569, 7.851], [2.08, 8.963, 5.655], [1.762, 10.338, 6.485], [2.645, 7.499, 6.136], [8.332, 1.097, 7.135], [2.472, 10.2, 7.929], [7.482, 9.965, 5.314], [10.321, 6.966, 8.184], [2.458, 8.737, 10.095], [4.007, 6.961, 5.447], [0.41, 5.718, 9.144], [3.847, 2.026, 12.599], [2.395, 1.121, 5.73], [9.374, 10.036, 9.085], [4.253, 3.691, 9.846], [0.201, 0.15, 6.814], [9.241, 6.435, 7.063], [7.943, 5.784, 7.754], [0.047, 2.998, 9.992], [3.154, 8.936, 8.663], [9.016, 8.725, 11.606], [3.122, 2.617, 9.443], [5.884, 4.93, 5.162], [6.176, 3.619, 21.538], [6.178, 7.119, 21.531], [8.703, 0.125, 21.732], [0.855, 7.147, 19.448], [8.7, 7.124, 21.729], [4.919, 0.119, 23.115], [0.722, 0.126, 19.378], [10.169, 3.621, 23.127], [3.449, 7.116, 21.722], [2.071, 8.973, 19.937], [4.751, 8.804, 19.688], [0.928, 0.132, 21.534], [2.074, 1.798, 19.962], [1.939, 5.331, 19.899], [4.92, 3.617, 23.121], [6.782, 3.502, 16.26], [4.46, 8.23, 15.447], [6.209, 1.871, 23.495], [2.151, 3.384, 17.745], [0.925, 3.619, 21.544], [10.169, 7.122, 23.116], [8.631, 1.678, 18.013], [1.16, 3.469, 19.396], [3.77, 1.865, 23.55], [10.166, 8.786, 19.127], [2.329, 1.259, 15.548], [0.961, 8.874, 23.478], [4.717, -0.096, 17.694], [2.337, 8.87, 22.011], [0.927, 7.118, 21.534], [3.453, 0.122, 21.725], [3.77, 8.867, 23.536], [10.433, 8.434, 15.895], [6.764, 0.406, 15.257], [5.768, 3.616, 19.512], [8.166, 2.023, 16.099], [9.019, 5.377, 23.549], [10.172, 0.123, 23.119], [6.18, 0.129, 21.536], [2.333, 1.869, 22.024], [2.11, 7.325, 18.007], [6.209, 8.87, 23.483], [5.282, 3.818, 17.556], [7.585, 5.372, 22.02], [1.051, -0.32, 15.943], [8.701, 3.622, 21.741], [10.593, 3.18, 14.294], [3.771, 5.372, 23.547], [5.985, 7.233, 19.34], [7.588, 8.874, 22.019], [5.47, 2.049, 15.682], [6.931, 4.497, 14.701], [5.952, 0.082, 19.322], [7.349, 1.95, 19.669], [4.918, 7.116, 23.11], [2.333, 5.366, 22.023], [9.022, 8.872, 23.547], [3.32, 8.949, 18.226], [0.96, 5.374, 23.495], [7.585, 1.873, 22.026], [10.16, 2.06, 19.258], [2.783, 8.991, 16.005], [4.136, 6.658, 14.346], [10.608, 0.122, 14.156], [4.959, 5.505, 19.534], [7.272, 8.862, 19.805], [4.805, 1.9, 19.401], [7.335, 0.114, 17.73], [9.021, 1.872, 23.554], [6.209, 5.37, 23.487], [0.961, 1.869, 23.498], [3.45, 3.618, 21.738], [1.926, 5.703, 15.428], [10.174, 6.461, 13.128], [1.319, 8.177, 12.399], [10.045, 0.28, 17.417], [3.695, 1.824, 17.225], [9.327, 1.824, 13.267], [2.055, 2.484, 13.867], [9.592, 8.612, 13.732], [5.548, 3.187, 13.452], [2.037, 0.052, 17.896], [10.159, 5.258, 15.206], [8.758, 8.823, 17.323], [4.906, 7.604, 17.354], [5.313, 9.742, 14.652], [8.017, 9.332, 15.226], [7.172, 1.461, 13.658], [3.37, 5.422, 17.438], [2.882, 10.217, 12.193], [7.508, 5.258, 19.892]]}, "run_times": ["melt and quench of 2 cells with the learned potential PET-MAD, 64 runs (163 atoms): 2,223 to 6,086 s each on 4 vCPUs (AMD EPYC, Intel Xeon).", "r²SCAN relaxation, 128 runs (163 atoms): 107 to 1,267 s each on 16 vCPUs (AMD EPYC, Intel Xeon).", "HSE06 single point, 4 runs (163 atoms): 440 to 743 s each on 16 vCPUs (AMD EPYC)."]}